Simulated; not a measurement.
{"formula": "Li2ZrTeO6", "space_group": "R3", "property": "Seebeck coefficient against doping and temperature", "of": {"carriers": "electrons"}, "method": {"name": "Boltzmann equation at a constant relaxation time, on HSE06's bands with spin–orbit coupling, as our own script fitted them to its levels and r²SCAN's", "program": "The DFT code and BoltzTraP2 26.3.1", "known_error": "In our only tests with gaps over 1 eV in r²SCAN, on three oxides and TiCoSb, whose gaps reach 2.2 eV, it fell short of all 14 measured coefficients, typically by a third."}, "notes": ["BoltzTraP2 interpolated the bands from 337 k-points that symmetry leaves distinct, and misses further points near the edges by about 3 meV.", "Each mass is that of one parabolic band with as many electrons and the same conductivity or Seebeck coefficient.", "The values without an axis are for grains of all orientations side by side.", "While one sign of carrier conducts, the coefficient depends on how the relaxation time changes with energy, and not on its length. The second set of values has scattering in proportion to the density of states, which in doped crystals missed measurements by more, nearly always falling short, and sometimes had the wrong sign.", "The highest power factor is sought among the dopings of 10¹⁷ to 10²¹ per cm³ that give the coefficient the carriers' own sign, and leave the Fermi level within 0.5 eV of the gap.", "Doping only moves the Fermi level in the static crystal's bands, which is crude at 10²¹ per cm³. Phonon drag and polarons are left out, and whether the crystal can be so doped or so heated isn't calculated.", "The remaining notes are on the crystal's structure and ground state.", "The gap in r²SCAN is typically 20 to 30% too narrow, by our tests."], "caution": "The crystal's structure or ground state is in some doubt; see the notes after the results.", "values": {"net_doping_per_cm3": [1e+18, 1e+19, 1e+20, 1e+21], "seebeck_coefficient_microvolt_per_K": {"300 K": [-554, -357, -171, -50], "600 K": [-646, -448, -255, -96], "900 K": [-700, -502, -307, -131]}, "seebeck_coefficient_with_scattering_by_density_of_states_microvolt_per_K": {"300 K": [-503, -307, -130, -24], "600 K": [-592, -395, -204, -52], "900 K": [-644, -446, -252, -84]}, "seebeck_coefficient_by_axis_microvolt_per_K": {"a": {"300 K": [-554, -357, -172, -51], "600 K": [-647, -449, -256, -97], "900 K": [-702, -504, -308, -133]}, "c": {"300 K": [-553, -356, -171, -49], "600 K": [-644, -446, -253, -93], "900 K": [-698, -500, -304, -128]}}, "conductivity_over_relaxation_time_1e18_per_ohm_m_s": {"300 K": [0.038, 0.37, 3.7, 33], "600 K": [0.036, 0.36, 3.5, 32], "900 K": [0.034, 0.34, 3.3, 31]}, "conductivity_over_relaxation_time_by_axis_1e18_per_ohm_m_s": {"a": {"300 K": [0.035, 0.35, 3.5, 32], "600 K": [0.033, 0.33, 3.3, 30], "900 K": [0.032, 0.32, 3.1, 29]}, "c": {"300 K": [0.043, 0.43, 4.2, 37], "600 K": [0.04, 0.4, 4.0, 35], "900 K": [0.038, 0.37, 3.7, 33]}}, "fermi_level_above_the_conduction_band_bottom_eV": {"300 K": [-0.1, -0.04, 0.03, 0.21], "600 K": [-0.26, -0.14, -0.01, 0.2], "900 K": [-0.44, -0.26, -0.07, 0.17]}, "conductivity_mass_in_electron_masses": {"300 K": [0.75, 0.75, 0.76, 0.85], "600 K": [0.79, 0.79, 0.8, 0.88], "900 K": [0.84, 0.84, 0.85, 0.92]}, "seebeck_mass_in_electron_masses": {"300 K": [1.6, 1.6, 1.6, 1.7], "600 K": [1.6, 1.6, 1.6, 1.7], "900 K": [1.7, 1.7, 1.7, 1.7]}, "highest_power_factor_over_relaxation_time_1e10_W_per_m_K2_s": {"300 K": 11, "600 K": 31, "900 K": 53}, "doping_at_that_power_factor_per_cm3": {"300 K": 2e+20, "600 K": 5e+20, "900 K": 8e+20}, "seebeck_coefficient_at_that_power_factor_microvolt_per_K": {"300 K": -129, "600 K": -136, "900 K": -146}, "gap_of_these_bands_eV": 4.87}, "structure": {"cell": {"a": 5.167, "c": 13.898}, "sites": [["Li", "3a", 0, 0, 0], ["Li", "3a", 0, 0, 0.5111], ["Zr", "3a", 0, 0, 0.7254], ["Te", "3a", 0, 0, 0.2211], ["O", "9b", 0.0359, 0.7083, 0.2951], ["O", "9b", 0.048, 0.3608, 0.8025]], "relaxed_in": "r²SCAN", "starting_structure": "a measured one from the Crystallography Open Database"}, "ground_state": {"method": "r²SCAN", "program": "dft", "energy_above_hull_meV_per_atom": 0, "magnetic_order": "none"}, "notes_on_the_results": {"notes": ["The bands are r²SCAN's, corrected by a fit to HSE06's own levels at 50 k-points. Near the edges the fit misses a point that is left out of it by about 2 meV, on average.", "The bands have a gap of 4.87 eV, against a gap of 3.75 eV in r²SCAN with spin–orbit coupling.", "Within 0.3 eV of their bottom, the conduction bands have minima at the zone-boundary point k = (0, 0.5, 1) (3 valleys). Here k is in the reciprocal axes of the conventional cell. Valleys with a barrier of under 15 meV between them count as one.", "The remaining notes are on the crystal's structure and ground state.", "The crystal's relaxation moved far from the starting structure."]}, "run_times": {"this_property": ["r²SCAN+SOC single point with band energies, 7 runs (10 atoms, 98 k-points): from 6 s (bands at 8 k-points) to 23 s (bands at 117 k-points) on 16 vCPUs (AMD EPYC), summing to 80 s.", "Gaussian-process model of a hybrid's correction to the bands, 3 runs: 2 to 4 s each on 4 vCPUs (Intel Xeon), summing to 9 s.", "HSE06+SOC single point with band energies, 2 runs (10 atoms, 4×4×4 k-mesh, light settings): 87 s (bands at 16 k-points) and 2.0 min (bands at 20 k-points) on 16 vCPUs (AMD EPYC).", "BoltzTraP2, band interpolation and Boltzmann transport (10 atoms, 18 bands, 337 irreducible k-points): 13 s on 4 vCPUs (Intel Xeon).", "BoltzTraP2, band interpolation and search for valleys (10 atoms, 18 bands, 337 irreducible k-points): 5 s on 4 vCPUs (Intel Xeon).", "Together these used 79 vCPU-minutes."]}}